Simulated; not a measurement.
{"formula": "CsPbCo2Br8", "space_group": "R-3", "property": "electric field gradients and quadrupole couplings", "method": {"name": "r²SCAN+U+rVV10 (U = 2.3 eV on Co)", "program": "dft", "known_error": "In our tests on 74 crystals, none a known magnet or with a U, 83 quadrupole couplings lay typically 10% from the measured ones, but small ones can be far off, and in four salts with nearly degenerate d orbitals Fe's Mössbauer splittings were mostly 1.6 to 3 times too large."}, "notes": ["The gradients are for atoms at rest. Vzz is the tensor's principal value of largest size. A coupling is the size of eQVzz/h, for the isotope's tabulated quadrupole moment Q (Stone, IAEA, INDC(NDS)-0833, 2021). A site's number counts its element's sites in the structure's order.", "Spin–orbit coupling is left out, which can move the gradients at and beside Pb. In our tests it moved some heavy elements' by next to nothing, and Bi's in Bi₂Se₃ by over half.", "We haven't compared a gradient at Pb with measurement, so the known error doesn't cover it.", "The gradients are those of the magnetic state, whose order, uneven filling of the orbitals or slight distortion can give a site a gradient or an asymmetry that the structure's symmetry forbids. Where it makes a site's atoms differ, the largest is given. An NQR line leaves out the hyperfine field of that order, which would split it.", "The remaining notes are on the crystal's structure and ground state.", "r²SCAN+U+rVV10 can choose the wrong magnetic order, or give one to a crystal that really has none."], "caution": "Some of these results are doubtful; see the notes after them.", "values": {"sites": {"Cs": {"Vzz_1e21_V_per_m2": 1.8, "asymmetry": 0.0, "isotope": "133Cs", "quadrupole_coupling_size_MHz": 0.15, "highest_NQR_line_MHz": 0.032}, "Pb": {"Vzz_1e21_V_per_m2": -1.03, "asymmetry": 0.0}, "Co": {"Vzz_1e21_V_per_m2": 0.6, "asymmetry": 0.0, "isotope": "59Co", "quadrupole_coupling_size_MHz": 6.12, "highest_NQR_line_MHz": 1.31}, "Br1": {"Vzz_1e21_V_per_m2": 20.1, "asymmetry": 0.0, "Vzz_axis": "along c (towards a neighbouring Co)", "isotope": "79Br", "quadrupole_coupling_size_MHz": 150, "highest_NQR_line_MHz": 75.0}, "Br2": {"Vzz_1e21_V_per_m2": 24.9, "asymmetry": 0.9, "Vzz_axis": "at 39° to its shortest bond (to Co)", "isotope": "79Br", "quadrupole_coupling_size_MHz": 186, "highest_NQR_line_MHz": 105}}}, "structure": {"cell": {"a": 6.788, "c": 29.12}, "sites": [["Cs", "3a", 0, 0, 0], ["Pb", "3b", 0, 0, 0.5], ["Co", "6c", 0, 0, 0.2504], ["Br", "6c", 0, 0, 0.3312], ["Br", "18f", -0.0157, 0.3416, 0.4425]], "relaxed_in": "r²SCAN+U+rVV10 (U = 2.3 eV on Co)", "starting_structure": "a calculated one from the Alexandria database"}, "ground_state": {"method": "r²SCAN+U+rVV10", "program": "dft", "energy_above_hull_meV_per_atom": 85, "magnetic_order": "ferromagnetic", "kind_of_order_is_decided_in_this_method": false}, "notes_on_the_results": {"notes": ["By Löwdin's projections, Br1's p orbital along the axis of Vzz holds 1.73 electrons, and the two across it 1.87 each on average; Br2's p orbital along the axis of Vzz holds 1.66 electrons, and the two across it 1.88 each on average. These counts move charge from anions to cations, so they compare only between sites with like neighbours, and to about 0.03 electron. In our tests such counts followed large changes of a gradient, but not always those of about 10%.", "At Cs, Pb and Co, a coarser mesh of k-points may change the gradient by up to a quarter, or by 0.04 × 10²¹ V/m² where it is small.", "Where the asymmetry is near 1, Vzz's sign and axis say little.", "The remaining notes are on the crystal's structure and ground state.", "The magnetic order is undecided, since the lowest states are too close to rank with confidence.", "The electrons with a U may settle in several states, and this is the lowest that a search found in this cell.", "The ground state's Fermi level lies about 0.2 eV below a gap of about 2.5 eV, with 1 hole between them for every 12 atoms.", "The crystal comes out as a metal with its U, which suits insulators: a U favours moments, and an order of charges or orbitals that would open a gap can be missed."]}, "run_times": {"this_property": ["r²SCAN+U+rVV10 single point with electric field gradients, 2 runs (12 atoms, spin-polarised): 2.2 min (256 k-points) and 3.1 min (500 k-points) on 16 vCPUs (Intel Xeon).", "r²SCAN+U+rVV10 single point (12 atoms, 256 k-points, spin-polarised): 1.7 min on 16 vCPUs (Intel Xeon).", "Together these used 1.9 vCPU-hours."]}}